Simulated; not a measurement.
{"formula": "Cu2Te2O5Br2", "space_group": "P-4", "property": "magnetic ordering temperature, exchange couplings and magnons", "method": {"name": "r²SCAN+U (U = 3 eV on Cu) fit to collinear orders' energies, with a classical Monte Carlo", "program": "The DFT code and UppASD 6.0.2", "known_error": "Our tests had too few crystals with such spins to give its error."}, "notes": ["The couplings are from the energies of collinear orders, with the relaxed crystal held. 18 runs were made, in cells of up to 44 atoms. The k-meshes have 12 to 24 points.", "The Curie–Weiss temperature is much rougher than an ordering temperature, and can have the wrong sign where couplings compete.", "With the same couplings, quantum spins S would have mean-field and Curie–Weiss temperatures (S + 1)/S times as large as these classical ones.", "With a U the couplings and magnons may still be too strong. Classical spins order too low, which can hide that in the temperature.", "The values leave out spin–orbit coupling.", "The remaining notes are on the crystal's structure and ground state.", "In our tests on ten oxides and oxychlorides of divalent Cu, the gap in r²SCAN with a U missed measured ones by 0.4 eV on average, and was from 1.0 too narrow to 0.4 too wide.", "r²SCAN+U can choose the wrong magnetic order, or give one to a crystal that really has none."], "caution": "Some of these results are doubtful; see the notes after them.", "values": {"neel_temperature_K": null}, "structure": {"cell": {"a": 7.913, "c": 6.376}, "sites": [["Cu", "4h", 0.0341, 0.2189, 0.153], ["Te", "4h", 0.1347, 0.3178, 0.6345], ["Br", "4h", 0.2615, 0.4145, 0.1812], ["O", "2g", 0, 0.5, 0.7514], ["O", "4h", 0.0338, 0.746, 0.4417], ["O", "4h", 0.0638, 0.1687, 0.8548]], "relaxed_in": "r²SCAN+U (U = 3 eV on Cu)", "starting_structure": "a measured one from the Crystallography Open Database"}, "ground_state": {"method": "r²SCAN+U", "program": "dft", "energy_above_hull_meV_per_atom": 0, "magnetic_order": "antiferromagnetic"}, "notes_on_the_results": {"notes": ["The fit is too poor for any of the figures below to be given as a value. Such a misfit comes from couplings of more than two spins, from orbitals that are filled differently in different orders, or from longer couplings than could be fitted.", "They are fitted to E = −Σ J e·e over pairs of unit vectors, so a positive J favours parallel spins. There are 7 couplings, out to 7.0 Å, which take in those of longer bonds. Of the couplings, 3 are too small to tell from none, and taken as none. The fit misses the energies by 0.32 meV per spin, where those energies span 3.4 meV per spin. The spins are Cu 1.0 μB, by the orders' net moments.", "The chief couplings in meV, each with the first atom's number of such neighbours and how their spins lie: Cu–Cu +0.55 (2 at 3.16 Å, half opposed), −0.71 (1 at 3.51 Å, opposed), −0.42 (1 at 4.48 Å, opposed), −0.93 (2 at 6.38 Å, opposed).", "All of one atom's couplings add up to: Cu +2.98 meV. In such a sum each counts as positive where it favours this order. In the model, parallel spins lie 2.4 meV per spin above this order, with the structure held.", "In the model this order is stable against every small turn, so no spiral, canting or other order lies lower.", "In a classical Monte Carlo (UppASD) it orders at 2.6 K, against 12 K in mean field. The Curie–Weiss temperature is −7.3 K.", "Magnons, by UppASD's linear spin-wave theory without anisotropy: their band is 7.1 meV wide, and the lowest branch's long waves travel at up to 4.1 km/s. Another branch, with little or no gap, reaches 4.9 km/s, by the same theory in our own scripts. The second is taken as the magnons' speed."]}, "run_times": {"this_property": ["r²SCAN+U single point, 16 runs (spin-polarised): from 17 s (22 atoms, 24 k-points) to 39 s (44 atoms, 18 k-points) on 16 vCPUs (AMD EPYC), summing to 7.0 min.", "r²SCAN+U single point, 2 runs (22 atoms, 24 k-points, spin-polarised): 34 to 48 s each on 4 vCPUs (AMD EPYC).", "UppASD, classical Heisenberg Monte Carlo temperature scan with the model's ground state and spin waves (8 spins and 24 couplings per cell, supercells of some thousands of spins): 21 s on 16 vCPUs (Intel Xeon).", "Together these used 2.1 vCPU-hours."]}}